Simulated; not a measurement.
{"material": "amorphous Zn₇₇Al₁₆Sn₇ oxide", "family": "amorphous oxide semiconductors", "design": {"base": "Zn", "second": "Al", "second_percent": 16, "third": "Sn", "third_percent": 7, "fourth": null, "fourth_percent": 0}, "nominal_atomic_percent": {"Al": 7.44, "O": 53.49, "Sn": 3.26, "Zn": 35.81}, "method": "The learned potential PET-MAD-S 1.6 cooled 6 melts of about 101 atoms (starting temperature 2400 to 2700 K) at 53 to 170 K/ps, with its pressure corrected to DFT's, to 45% of their starting temperature, and then to 300 K in a few ps. r²SCAN+rVV10 then relaxed each glass's atoms and volume at 0 K. Springs kept the hot anions from pairing. So fast a quench leaves more disorder than a real glass has, and the composition may really crystallise or unmix. VASP then calculated the cells in r²SCAN+rVV10 at one k-point, without spin. A cell counts as relaxed if no force is over 0.15 eV/Å. A learned potential proposes how the ions follow a strain or a field, and directions in which it slides are pinned. That can leave one cell's modulus a fifth too high. The moduli are Voigt's averages, an upper bound. Neighbours are counted within 1.32 times the cation's usual distance to its three nearest anions, and their means are over the cations. The mean bond length averages each kind of bond's median. The formation energy is from the elements' crystals and molecules, whose runs had their own cutoff and k-meshes, with no correction. The electrons' responses are plain r²SCAN's. ε∞ is from our DFT code, by perturbation theory on a 3×3×3 mesh, with the cells as VASP had relaxed them. The ions' part of κ is VASP's, with Born charges from a finite field at one k-point. The spectrum is VASP's, of independent electrons on a 3×3×3 mesh, with the empty bands raised by HSE06's shift. Tauc's line is fitted where α is 30,000 to 200,000 per cm, and no gap is given where it ends well below the cells' lowest transitions. The index is at 633 nm, from our DFT code's ε∞, with that spectrum's dispersion.", "check_against_measurements": {"summary": "Against measurements on dense films and bulk glasses of oxides and oxynitrides, this method's mean error, and its root-mean-square error in a change, were: density 1% low and 5% (45 cases); Young's modulus 18% low and 21% (29 cases); index 1% high and 3% (34 cases); dielectric constant κ 3% low and 37% (76 cases); Tauc gap 13% low and 23% (31 cases, and 1 with no value). Over amorphous materials of all sorts, they were 1% high and 2% for 50 bond lengths, and 1% high and 13% for 53 coordination numbers. No formation energy or thermal conductivity was compared. Those cases had ε∞ from VASP's finite field at one k-point, so the index and κ with our DFT code's ε∞ haven't been compared with measurements.", "properties": {"density": {"bar": "met", "least_change_taken_as_resolved": "12%"}, "Young's modulus": {"bar": "missed, with an error in a change of 21% (23% among films), against a bar of 11% and 64% for predicting no change", "least_change_taken_as_resolved": "26%"}, "refractive index": {"bar": "missed, with an error in a change of 4.1% among films, against a bar of 3.5% and 19% for predicting no change", "least_change_taken_as_resolved": "7%"}, "dielectric constant κ": {"bar": "missed, with an error in a change of 37% (45% among films), against a bar of 15% and 90% for predicting no change", "least_change_taken_as_resolved": "57%"}, "mean bond length": {"bar": "missed, with an error in a change of 2.7% among films, against a bar of 2% and 22% for predicting no change", "least_change_taken_as_resolved": "4%"}, "mean coordination number": {"bar": "missed, with an error in a change of 13% (15% among films), against a bar of 10% and 69% for predicting no change", "least_change_taken_as_resolved": "17%"}}}, "density_g_per_cm3": {"mean": 5.271, "standard_error": 0.048, "cells": 6}, "youngs_modulus_gpa": {"mean": 105.042, "standard_error": 4.105, "cells": 6}, "refractive_index": {"mean": 2.022, "standard_error": 0.01, "cells": 4}, "static_dielectric_constant": {"mean": 12.737, "standard_error": 0.34, "cells": 4}, "mean_coordination": {"mean": 4.324, "standard_error": 0.022, "cells": 6}, "mean_bond_length_angstrom": {"mean": 1.96, "standard_error": 0.002, "cells": 6}, "formation_energy_ev_per_atom": {"mean": -1.888, "standard_error": 0.014, "cells": 6}, "reuss_lower_bound_on_youngs_modulus_gpa": 95.282, "neighbours": {"Al": {"O": {"number": 4.326, "median_distance_angstrom": 1.781}}, "O": {"Al": {"number": 0.616, "median_distance_angstrom": 1.781}, "Sn": {"number": 0.341, "median_distance_angstrom": 2.064}, "Zn": {"number": 2.805, "median_distance_angstrom": 1.987}}, "Sn": {"O": {"number": 5.789, "median_distance_angstrom": 2.064}}, "Zn": {"O": {"number": 4.194, "median_distance_angstrom": 1.987}}}, "notes_on_the_results": {"remarks": ["1 of the 6 melts showed Bragg peaks at first, and ended amorphous only when cooled again, faster.", "HSE06's highest filled and lowest empty levels at Γ, which may be a defect's, lie 2.95, 2.72, 2.80, 2.80 eV apart in the cells. It puts the six levels on each side of the gap 1.28 eV further apart, on average, than r²SCAN does.", "No Tauc gap is given, since the fitted line ends below the cells' lowest transitions.", "The cells' own indices are 2.003, 2.009, 2.049, 2.027, and those cells' mean density is 5.319 g/cm³."]}, "run_times": ["r²SCAN response to a field in our DFT code, 4 runs (99 to 101 atoms): 24 to 28 s each on one H100."]}